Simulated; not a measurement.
{"formula": "Sr2InTaO6", "space_group": "P2_1/c", "property": "point defect", "of": {"defect": "interstitial H"}, "method": {"name": "HSE06 supercell at one k-point, with the atoms held where r²SCAN left them after a search in PBEsol, and corrected for its size", "program": "VASP 6.6.1, with our DFT code for the band gap and the permittivities, and pydefect 0.10.1 for the correction", "known_error": "Hydrogen's levels were 0.09 eV from measured ones on average in eight semiconductors, though in wide gaps it came out deep where a shallow state is also seen."}, "notes": ["Charges from +1 to −1 were calculated, in a supercell of 80 atoms whose images lie 11.5 Å apart. There, at one mean-value k-point, away from Γ, VASP relaxed eleven defect structures with PBEsol, and then, with r²SCAN, the best at each charge that the defect held. A relaxation stops, often at its first step in the second functional, once it is predicted to gain under 4 meV more in the first or 8 meV in the second, and that gain is counted. One that runs out of steps may have up to 50 meV left. The size correction (after Kumagai and Oba) uses a static permittivity of 20 to 23 by axis.", "Only its likeliest places were calculated, so a lower one may have been missed. Only the nearest neighbours are listed, so longer bonds may be left out.", "In such a compound of Ta, HSE06's gap may be too wide as well as too narrow, and the levels' depths err with it.", "The remaining notes are on the crystal's structure and ground state.", "In a wide-gap oxide of Ti, V, Nb, Ta, Mo or W, the gap in r²SCAN is typically 0 to 15% below the measured edge of absorption, by our tests."], "structure": {"cell": {"a": 5.735, "b": 5.766, "c": 9.933, "beta": 125.19}, "sites": [["Sr", "4e", 0.2555, 0.0292, 0.7496], ["In", "2a", 0, 0, 0], ["Ta", "2d", 0.5, 0, 0.5], ["O", "4e", 0.1913, 0.0158, 0.2606], ["O", "4e", 0.2623, 0.7064, 0.0352], ["O", "4e", 0.3327, 0.2264, 0.0375]], "relaxed_in": "r²SCAN", "starting_structure": "a measured one from the Crystallography Open Database"}, "values": {"host_band_gap_eV": 5.84, "stable_charges": [1, -1], "transition_levels": [{"charges": "+1/-1", "above_valence_band_eV": 4.36, "below_conduction_band_eV": 1.49}]}, "ground_state": {"method": "r²SCAN", "program": "our DFT code", "energy_above_hull_meV_per_atom": 0, "magnetic_order": "none"}, "notes_on_the_results": {"notes": ["VASP then ran HSE06 on four of the defect's structures and on the perfect cell, with the atoms held. Those are the states that were stable in r²SCAN or might become so, and the hybrid hasn't tested any other charge. The valence-band top is the perfect cell's highest level, moved by r²SCAN's step from its k-point to the true top, and the gap of 5.8 eV is HSE06's by our DFT code. These values leave out spin–orbit coupling, which narrows the ground state's gap by 0.03 eV.", "As the Fermi level rises through the gap, the defect's charge goes from +1 to −1. (+1/−1) lies 4.36 eV above the valence-band top and 1.49 eV below the conduction-band bottom. It takes more than one electron at once (negative U), and there the charge 0 lies 0.98 eV higher.", "Counting from the valence-band top, the study from r²SCAN's energies, in the same gap, has (+1/−1) at 4.28 eV.", "At a charge of +1, it has 1 O at 0.99 Å. At a charge of −1, it has 1 Ta at 1.81 Å, 2 O at 2.08 to 2.11 Å and 2 Sr at 2.27 to 2.41 Å."]}, "run_times": {"this_property": ["Our DFT code, r²SCAN single point (20 atoms, 36 k-points): 16 s on 4 vCPUs (Intel Xeon).", "Our DFT code, HSE06 single point with band energies (20 atoms, 24 k-points, bands at 6 k-points): 62 s on 16 vCPUs (AMD EPYC).", "Our DFT code, r²SCAN single point with band energies (20 atoms, 64 k-points, bands at 4 k-points): 21 s on 4 vCPUs (Intel Xeon).", "Our DFT code, r²SCAN DFPT Γ-point phonons, permittivity and Born charges with their ground state (20 atoms, 36 k-points, further k-points of its own for the field's response): 56 s on 16 vCPUs (AMD EPYC).", "pydefect, finite-size charge corrections, 20 runs: 2 to 3 s each on 4 vCPUs, summing to 43 s.", "Its runs, timed or not, include those on the perfect crystal, and the semilocal search for the defect's structures."]}}